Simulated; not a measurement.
{"formula": "Zr2Pt2Bi", "space_group": "P4/mbm", "property": "Bader charges", "method": {"name": "r²SCAN, with Bader's analysis of the density", "program": "our DFT code", "known_error": "In our tests on over 100 crystals, our DFT code's and VASP's mean charges of an element differed by 0.01 e in the median, and by about 0.3 e at most, in perchlorates, where our DFT code's match a calculation with all the electrons."}, "notes": ["A Bader charge is not an oxidation state: in a salt it's usually smaller, and in an alloy it also counts how the atoms share the space.", "Our own script averages the atoms' charges, and gives any maximum of the density on a bond between two like atoms of a non-metal or metalloid to those atoms.", "Electrons between the atoms, as in an electride, count as an atom's unless the density has a maximum there.", "The values leave out spin–orbit coupling."], "values": {"mean_charges_e": {"Zr": 1.75, "Pt": -1.65, "Bi": -0.2}, "mean_basin_volumes_Å3": {"Zr": 13.9, "Pt": 24.1, "Bi": 26.3}}, "structure": {"cell": {"a": 7.76, "c": 3.398}, "sites": [["Zr", "4g", 0.1626, 0.6626, 0], ["Pt", "4h", 0.372, 0.872, 0.5], ["Bi", "2b", 0, 0, 0.5]], "relaxed_in": "r²SCAN", "starting_structure": "a calculated one from the Alexandria database"}, "ground_state": {"method": "r²SCAN", "program": "our DFT code", "energy_above_hull_meV_per_atom": 106, "magnetic_order": "none"}, "run_times": {"this_property": ["Our DFT code, r²SCAN single point with Bader charges (10 atoms, 450 k-points): 39 s on 4 vCPUs (Intel Xeon)."]}}